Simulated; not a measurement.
{"formula": "KP", "space_group": "P2_12_12_1", "property": "Bader charges", "method": {"name": "r²SCAN+rVV10, with Bader's analysis of the density", "program": "our DFT code", "known_error": "In our tests on over 100 crystals, our DFT code's and VASP's mean charges of an element differed by 0.01 e in the median, and by about 0.3 e at most, in perchlorates, where our DFT code's match a calculation with all the electrons."}, "notes": ["A Bader charge is not an oxidation state: in a salt it's usually smaller, and in an alloy it also counts how the atoms share the space.", "Our own script averages the atoms' charges, and gives any maximum of the density on a bond between two like atoms of a non-metal or metalloid to those atoms.", "The remaining notes are on the crystal's structure and ground state.", "The gap in r²SCAN+rVV10 is typically 20 to 30% too narrow, by our tests."], "caution": "The crystal's structure or ground state is in some doubt; see the notes after the results.", "values": {"mean_charges_e": {"K": 0.76, "P": -0.76}, "mean_basin_volumes_Å3": {"K": 22.2, "P": 32.2}}, "structure": {"cell": {"a": 6.002, "b": 6.465, "c": 11.217}, "sites": [["K", "4a", 0.0995, 0.1185, 0.4146], ["K", "4a", 0.1697, 0.3409, 0.7782], ["P", "4a", 0.0932, 0.5796, 0.5278], ["P", "4a", 0.1705, 0.186, 0.1032]], "relaxed_in": "r²SCAN+rVV10", "starting_structure": "a measured one from the Crystallography Open Database"}, "ground_state": {"method": "r²SCAN+rVV10", "program": "our DFT code", "energy_above_hull_meV_per_atom": 0, "magnetic_order": "none"}, "notes_on_the_results": {"notes": ["The remaining notes are on the crystal's structure and ground state.", "Only estimates put some other structures of this formula higher, so one may still be lower. They rest partly on stored DFT results in our DFT code's r²SCAN, shifted by a fit to the scale of our DFT code's r²SCAN+rVV10, and partly on a structure that a learned potential relaxed, and DFT didn't."]}, "run_times": {"this_property": ["Our DFT code, r²SCAN+rVV10 single point with Bader charges (16 atoms, 90 k-points): 12 s on 16 vCPUs (AMD EPYC)."]}}